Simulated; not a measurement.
{"material": "Pm-3m PrHg(111) on Pbcn W₂C(010)", "family": "joints between two conductors", "design": {"substrate": "W2C", "film": "PrHg", "fit": 1}, "method": "One abrupt interface between two stoichiometric slabs in vacuum, at 0 K, with the film strained to the substrate. Indices are on the axes of each space group's standard setting. Each crystal was relaxed beforehand in r²SCAN+rVV10 in VASP. The learned potential PET-MAD ranked its faces and endings, and with D3 chose the arrangement, and but for magnetic metals and some other magnets set the film's thinning and inner displacements and each slab's far face, which DFT holds as they are. r²SCAN+rVV10 in our DFT code (PAW, 480 eV, dipole correction) relaxed up to 6 Å on each side of the interface, and the same atoms of each slab alone, for up to three pairs of endings. The values are those of the pair with the highest work of separation less the cost of its two cuts, which is the potential's less what the bare slabs gain in DFT.", "check_against_measurements": {"summary": "The works were compared with published values for 30 pairs. The 6 pairs of solid elements, whose values rest on estimated surface energies, were 0.27 J/m² off (root mean square), but the 24 of a metal on a carbide, nitride or boride, mostly measured as liquid drops and then raised by 28% (the median by which the solid metals' calculated surface energies exceed their liquids' measured surface tensions), were 1.3 J/m² too high on average, and their differences hardly beat predicting none (1.15 against 1.26 J/m²). The work functions of 41 faces, nearly all of elements, were 0.31 eV off, and 0.11 eV too low on average. Works between other compounds, and the distance, are unchecked. About a fifth of the library was added after this comparison: most of its magnets, ordered alloys and semimetals, every crystal of over 24 atoms, and those with Pr, Nd or a noble gas.", "properties": {"work of separation": {"bar": "missed, with an error in a change of 1.18 J/m², against a bar of 0.45 and 1.44 for predicting no change", "least_change_taken_as_resolved": "1.45 J/m²"}, "contact potential": {"bar": "missed, with an error in a change of 0.41 eV, against a bar of 0.30 and 0.82 for predicting no change", "least_change_taken_as_resolved": "0.45 eV"}}}, "warnings": ["The 4f electrons of Pr are held in the core, as for a trivalent atom, by pslibrary's PAW files with an added f projector that was set by agreement with VASP.", "Nothing tests how far the two crystals would react in time, or whether this interface could be grown. Other faces, endings or oxygen contents can give very different values."], "caution": "Some of these results are doubtful; see the notes after them.", "substrate": {"formula": "W2C", "space_group": "Pbcn", "lattice_lengths_A": [4.705, 6.063, 5.194], "face": "(010)", "cells_in_the_ending": 1, "outer_planes_before_relaxing": "W₂C, W₂C at 1.5 Å", "on_the_relaxed_bare_face": "each element's outermost atom lies at a depth of 0.0 Å for C and 0.3 Å for W", "bare_work_function_eV": 4.43}, "film": {"formula": "PrHg", "space_group": "Pm-3m", "lattice_lengths_A": [3.825, 3.825, 3.825], "face": "(111)", "cells_in_the_ending": 1, "outer_planes_before_relaxing": "Pr, Hg at 1.1 Å, Pr at 2.2 Å", "on_the_relaxed_bare_face": "each element's outermost atom lies at a depth of 0.0 Å for Pr and 0.7 Å for Hg", "note": "The lattice lengths are the unstrained crystal's, and the bare levels the strained film's.", "bare_work_function_eV": 2.59}, "fit": "2 cells of PrHg(111) on 2 of W₂C(010), with [10-1] along [001], in 48.9 Å² and 72 atoms; the film is strained by +0.4% and −4.0% in the plane and +2.0% along its normal", "values": {"work_of_separation_J_per_m2": 3.61, "shortest_distance_across_A": 2.54, "contact_potential_eV": -1.84}, "standard_errors": {"work_of_separation_J_per_m2": 0.01, "contact_potential_eV": 0.15, "shortest_distance_across_A": 0.01}, "definitions": {"work_of_separation_J_per_m2": "The energy to part the interface into two relaxed slabs, with the film still strained.", "shortest_distance_across_A": "The shortest distance between an atom of the substrate and one of the film.", "contact_potential_eV": "The film's work function less the substrate's, on the bare faces that join.", "standard_errors": "Rough allowances for tied endings, a field in a slab, charge in r²SCAN's bands or a semimetal's gap on the k-mesh. They aren't statistical, and leave out the method's own error."}, "search": ["the learned potential PET-MAD, with D3's dispersion, relaxed 32 placings of 4 pairs of endings, and has a work of separation of 3.49 J/m² for this one", "W₂C ends, before relaxing and in one cell of its face, in W₂C, W₂C at 1.5 Å", "PrHg ends, before relaxing and in one cell of its face, in Pr, Hg at 1.1 Å, Pr at 2.2 Å", "the potential has no spin, and was given La in place of Pr"], "other_endings": ["in the same DFT with W₂C ending in W₂C, W₂C at 1.6 Å, which ranks 0.01 J/m² behind: contact potential −2.15 eV and work of separation 3.59 J/m², with a bare work function of 4.73 eV for W₂C and Pr–C nearest across (its joined cell's furthest atom, of Pr, moved 1.89 Å; less sure, for a rearranged joined cell and the start of a reaction or of mixing)", "in the same DFT with PrHg ending in Hg, Pr at 1.1 Å, Hg at 2.2 Å, which ranks 0.37 J/m² behind: contact potential −0.65 eV and work of separation 3.28 J/m², with a bare work function of 3.78 eV for PrHg and Pr–C nearest across (its joined cell's furthest atom, of Pr, moved 1.55 Å; less sure, for a rearranged joined cell)", "another pair of endings ties with the first, in this ranking or in the potential's alone, so its values could have come first"], "bonding": "shortest distance across 2.54 Å (Hg–C, the film's atom first); contacts within 1.17 times their covalent radii and 0.7 Å of both atoms' shortest: Pr–C 6.1 per nm² at 2.56–2.65 Å, Hg–W 8.2 per nm² at 2.85–3.22 Å, Pr–W 8.2 per nm² at 3.21–3.33 Å", "structure": {"cell_A": [[0.0, 5.194, 0.0], [-9.41, 0.0, 0.0], [0.0, 0.0, 38.4]], "symbols": "W W C C W W W W C C W W W W C C W W W W C C W W W W C C W W W W C C W W W W C C W W W W C C W W Hg Pr Hg Pr Hg Pr Hg Pr Hg Pr Hg Pr Hg Pr Hg Pr Hg Pr Hg Pr Hg Pr Hg Pr", "substrate_atoms": 48, "positions_from_the_learned_potential_A": [[-1.1, 2.86, 7.03], [-3.61, 4.92, 7.04], [-2.36, 1.29, 6.69], [-2.35, 3.89, 8.27], [-3.62, 2.19, 8.26], [-1.08, 0.4, 8.26], [-3.49, 4.75, 9.85], [-1.22, 3.04, 9.85], [-4.7, 1.29, 9.85], [-4.7, 3.89, 11.32], [-1.22, 0.43, 11.33], [-3.49, 2.17, 11.33], [-1.13, 3.02, 12.87], [-3.57, 4.76, 12.87], [-2.35, 1.3, 12.87], [-2.34, 3.89, 14.34], [-3.59, 2.16, 14.31], [-1.11, 0.44, 14.33], [-3.49, 4.77, 15.88], [-1.22, 3.04, 15.92], [-4.75, 1.27, 15.92], [-4.63, 3.89, 17.43], [-1.26, 0.36, 17.2], [-3.45, 2.25, 17.15], [-5.8, 2.86, 7.03], [-8.31, 4.92, 7.04], [-7.06, 1.29, 6.69], [-7.06, 3.89, 8.27], [-8.32, 2.19, 8.26], [-5.79, 0.4, 8.26], [-8.19, 4.75, 9.85], [-5.92, 3.04, 9.85], [-9.41, 1.29, 9.85], [-9.41, 3.89, 11.32], [-5.92, 0.43, 11.33], [-8.2, 2.17, 11.33], [-5.84, 3.03, 12.88], [-8.28, 4.76, 12.89], [-7.06, 1.3, 12.87], [-7.07, 3.9, 14.38], [-8.28, 2.17, 14.34], [-5.85, 0.43, 14.33], [-8.17, 4.79, 15.97], [-5.95, 2.99, 15.93], [-9.38, 1.33, 15.94], [-0.06, 3.9, 17.51], [-5.91, 0.29, 17.34], [-8.17, 2.32, 17.3], [-0.33, 2.62, 31.71], [-1.96, 0.02, 30.82], [-3.56, 2.62, 29.7], [-0.46, 2.63, 28.44], [-2.07, 0.04, 27.34], [-3.66, 2.64, 26.14], [-0.53, 2.64, 25.01], [-2.07, 0.06, 23.36], [-3.85, 2.66, 22.76], [-1.46, 2.89, 19.53], [-3.26, 0.34, 19.35], [-5.55, 2.8, 19.47], [-5.03, 0.02, 31.71], [-6.67, 2.62, 30.82], [-8.27, 0.03, 29.7], [-5.17, 0.03, 28.44], [-6.77, 2.64, 27.34], [-8.37, 0.04, 26.14], [-5.23, 0.04, 25.01], [-6.89, 2.62, 23.99], [-8.45, 5.19, 22.86], [-5.42, 0.05, 21.58], [-8.16, 2.57, 21.21], [-8.42, 5.18, 19.45]], "relaxed_positions_A": [[-1.1, 2.86, 7.03], [-3.61, 4.92, 7.04], [-2.36, 1.29, 6.69], [-2.35, 3.89, 8.27], [-3.62, 2.19, 8.26], [-1.08, 0.4, 8.26], [-3.49, 4.75, 9.85], [-1.22, 3.04, 9.85], [-4.7, 1.29, 9.85], [-4.7, 3.89, 11.32], [-1.22, 0.43, 11.33], [-3.49, 2.17, 11.33], [-1.14, 3.03, 12.88], [-3.56, 4.76, 12.87], [-2.35, 1.29, 12.89], [-2.34, 3.89, 14.38], [-3.59, 2.16, 14.32], [-1.12, 0.44, 14.36], [-3.51, 4.76, 15.91], [-1.23, 3.05, 15.96], [-4.76, 1.27, 15.93], [-4.72, 3.86, 17.46], [-1.23, 0.35, 17.22], [-3.47, 2.25, 17.15], [-5.8, 2.86, 7.03], [-8.31, 4.92, 7.04], [-7.06, 1.29, 6.69], [-7.06, 3.89, 8.27], [-8.32, 2.19, 8.26], [-5.79, 0.4, 8.26], [-8.19, 4.75, 9.85], [-5.92, 3.04, 9.85], [-9.41, 1.29, 9.85], [-9.41, 3.89, 11.32], [-5.92, 0.43, 11.33], [-8.2, 2.17, 11.33], [-5.86, 3.03, 12.87], [-8.28, 4.75, 12.88], [-7.07, 1.3, 12.89], [-7.08, 3.89, 14.39], [-8.29, 2.16, 14.35], [-5.85, 0.41, 14.34], [-8.18, 4.77, 15.98], [-5.96, 2.99, 15.92], [-9.39, 1.32, 15.96], [-0.03, 3.9, 17.59], [-5.96, 0.28, 17.29], [-8.18, 2.31, 17.31], [1.33, 2.58, 31.76], [-0.3, -0.01, 30.87], [-1.9, 2.59, 29.75], [1.2, 2.59, 28.5], [-0.41, 0.0, 27.4], [-2.01, 2.6, 26.19], [1.13, 2.6, 25.07], [-0.21, 0.01, 23.75], [-2.04, 2.59, 22.94], [-1.39, 2.74, 19.55], [-3.43, 0.15, 19.07], [-5.59, 2.74, 19.59], [-3.37, -0.01, 31.76], [-5.01, 2.58, 30.87], [-6.61, -0.01, 29.75], [-3.51, -0.0, 28.5], [-5.11, 2.6, 27.4], [-6.71, 0.01, 26.19], [-3.57, 0.01, 25.07], [-5.44, 2.6, 23.84], [-6.65, 5.18, 22.39], [-3.54, -0.0, 22.01], [-8.31, 2.55, 21.79], [-8.25, 5.16, 19.54]], "largest_force_eV_per_A": 0.034}, "notes_on_the_results": {"warnings": ["The joined cell has rearranged, moving an atom of Pr in PrHg by 3.6 Å, and another search could end elsewhere.", "In the joined cell, through much of the slab of PrHg, some distances between neighbours have changed by about 0.4 Å beyond any strain, so it may no longer have the structure that is named."]}, "run_times": ["structure search with the learned potential PET-MAD and D3 (72 atoms): 224 s on 16 vCPUs (AMD EPYC).", "r²SCAN+rVV10 relaxation of a slab in our DFT code, 8 runs (24 to 72 atoms): 34 to 884 s each on 16 vCPUs (AMD EPYC, Intel Xeon).", "r²SCAN+rVV10 single point of a slab in our DFT code, 7 runs (24 to 72 atoms): 25 to 132 s each on 16 vCPUs (AMD EPYC, Intel Xeon)."]}